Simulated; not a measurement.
{"film": "amorphous LaAlO₃", "guest": "Sb", "charge": "+3", "method": "Plane-wave PAW DFT in our DFT code, at Γ, in fixed periodic cells with one added atom of the guest. Many starts were proposed by a learned potential, and r²SCAN found every structure here, with a cutoff of 330 eV, coarse grids and a held total spin. Energies are single points at those structures, with a free spin and the program's search for lower electronic states, in r²SCAN, r²SCAN+rVV10 and PBEsol at 570 eV, and in HSE06 and DD-PBE0 at 510 eV. (The cutoffs are smooth, and the program's warnings quote their upper ends, 10% higher.) Another method may prefer another site, spin or path than r²SCAN's. DD-PBE0 is PBE0 with 1/ε∞ of exact exchange, here 0.29. A full shell with a wide gap was tested for a magnetic state only in r²SCAN. There is no spin–orbit coupling, and no thermal or zero-point term. A cell's highest filled and lowest empty Kohn–Sham levels are given where they lie at the guest, shifted for its images, which can put them outside the gap.", "cells": "The film is modelled by 6 periodic cells, with no surface, which were chosen from 8 for a low energy and a wide gap. First the learned potential PET-MAD-S 1.6 quenched them from the melt at a median rate of about 60 K/ps, with springs to keep hot anions from pairing. r²SCAN, in an earlier build of our DFT code, then aged each by keeping whichever of over 100 local disturbances lowered it, and r²SCAN+rVV10 relaxed it to zero stress. This record uses 2 of them.", "check_against_measurements": "This film and charge haven't been checked. In the method's main check, which it missed, singly charged ions' barriers in SiO₂ and As₂Se₃ were about a quarter too low. Six looser comparisons were from 56% too low to 31% too high, and four disputed or doubtful measurements were missed by factors of 2 to 9.", "known_errors": "Cells' barriers scatter by a median 21% of their mean. A missed chain leaves a barrier too high, and a missed site too low. Searched twice as hard from another seed, 11 barriers under 2.8 eV moved by a mean of 7% (37% at worst). Higher ones are usually too high: 11 moved by a mean of 12% (39% at worst), mostly downwards. The RPA, at r²SCAN's structures, differed from 113 full shells' barriers by a mean of 4%, and VASP's r²SCAN from 14 barriers by 1%. In cells four times as large, 9 barriers at charge +1 moved by a mean of 1.4%, and 3 other saddles weren't found again. Real films have rarer and deeper traps, and other defects, than a few small cells do.", "film_alone": {"atoms_in_a_cell": {"Al": 21, "La": 21, "O": 63}, "density_g_per_cm3": 4.99, "r²SCAN_permittivity_at_Γ_as_a_median_of_three_cells": {"static": 16.14, "optical": 3.48}, "gap_at_Γ_eV": {"r²SCAN": 4.15, "r²SCAN+rVV10": 4.06, "PBEsol": 3.61, "HSE06": 5.2, "DD-PBE0": 6.3}}, "definitions": "A cell's barrier is the highest top on the lowest chain of hops found that takes the guest from its lowest site to a site at least 10 Å away, and counts from the lowest site. The search, in r²SCAN, pulled the guest from the low sites in many directions, ran elastic bands between some of them, converged the saddles that mattered, and relaxed to both sides of each. The other methods were run only at the first site and r²SCAN's one or two highest tops, so they can miss their own highest. It's that atom's own barrier, with no field and no other defect. The charge is the whole cell's, and the barrier has no correction for its images. The film's strain energy is that of its atoms as they stand, with the guest taken away, over the untouched film. Its lasting change compares the last site with the first, each emptied and relaxed. Two of the film's atoms count as bonded up to 0.33 Å over their covalent radii's sum, unless both are Si, Ge, B or P and they share two or more N, O or C neighbours. A bond is listed as broken or made only if their distance also changes by over 0.5 Å, and a metal's contacts with metals, Si or Ge aren't listed.", "this_charge's_mean_energy_over_the_stablest_at_mid-gap_eV": {"r²SCAN": 0.0, "HSE06": 0.0}, "mean_barrier_eV": {"r²SCAN": 4.19, "r²SCAN+rVV10": 4.21, "PBEsol": 3.65, "HSE06": 4.17, "DD-PBE0": 4.25}, "methods_spread_percent_of_r²SCAN's": 14, "methods_agree_on_the_cells'_order": true, "rates": {"about": "log₁₀ of the rate a second of such a move, from each method's mean barrier, with an assumed prefactor of 10¹³ a second, no field, and the film and the charge unchanged. An error of 0.2 eV is 1.5 powers of ten at 400 °C.", "100 °C": {"r²SCAN": -43.6, "r²SCAN+rVV10": -43.9, "PBEsol": -36.3, "HSE06": -43.3, "DD-PBE0": -44.4, "r²SCAN's_slowest_and_fastest_cells": [-45.3, -41.8]}, "400 °C": {"r²SCAN": -18.4, "r²SCAN+rVV10": -18.5, "PBEsol": -14.3, "HSE06": -18.2, "DD-PBE0": -18.8, "r²SCAN's_slowest_and_fastest_cells": [-19.3, -17.4]}}, "by_cell": {"cell 1": {"search": "7 paths that a learned potential proposed, 300 pulls and 15 bands met 217 sites and 42 converged saddles, in 18,067 force calls, of which the last 4,122 gained little or nothing.", "barrier_eV": {"r²SCAN": 4.32, "r²SCAN+rVV10": 4.34, "PBEsol": 3.76, "HSE06": 4.31, "DD-PBE0": 4.4}, "r²SCAN": {"lowest_site": {"film's_bonds_changed": {"broken": {"Al–O": 2, "La–O": 8}, "made": {"La–O": 12}}, "neighbours_Å": "O 2.05, O 2.08, O 2.11, O 2.25, O 2.52", "guest's_Bader_charge_e": 1.92, "cell's_moment_μB": 0, "highest_filled_level": {"over_the_film's_valence_edge_eV": -0.23, "share_on_the_guest": 0.29}, "film's_strain_energy_eV": 5.75, "atoms_within_3.6_Å_of_the_guest_xyz": "O 0.29 -0.88 1.83; O -0.23 -1.70 -1.18; O -2.11 -0.05 -0.01; O -0.52 1.92 1.05; O -0.56 1.10 -2.20; Al 1.98 -1.42 2.02; La -1.89 2.74 -0.66; La 1.71 2.46 1.62; O 1.49 2.80 -1.29; O 2.44 -2.32 0.62; Al 0.93 1.89 -2.72; La -2.16 -0.66 -2.65; Al -1.07 -3.21 -0.84; O 3.01 0.02 1.93"}, "highest_top": {"distance_from_the_lowest_site_Å": 5.0, "film's_bonds_changed_since_then": {"broken": {"La–O": 16}, "made": {"Al–O": 1, "La–O": 8}}, "neighbours_Å": "O 1.98, O 2.01, O 2.14", "guest's_Bader_charge_e": 1.79, "cell's_moment_μB": 0, "lowest_empty_level": {"over_the_film's_valence_edge_eV": 0.94, "share_on_the_guest": 0.48}, "film's_strain_energy_eV": 7.02, "atoms_within_3.6_Å_of_the_guest_xyz": "O 0.71 -1.46 1.13; O -0.42 -1.53 -1.24; O -0.51 1.22 -1.69; Al -2.21 1.36 -1.00; O -1.93 1.93 0.64; O -2.84 -0.31 -0.73; La 1.58 -0.16 -2.74; La -0.84 -0.38 3.05; Al 2.26 -1.14 1.96; Al -2.17 -1.67 -1.68; O 2.99 0.30 1.35; O 2.97 -1.30 -1.27"}, "hops": [{"top_eV": 2.81, "neighbours_at_the_top_Å": "O 1.91, O 1.94, O 2.31, La 3.09", "next_site_eV": 1.92, "neighbours_there_Å": "O 1.92, O 1.95, O 1.99, O 2.60, La 3.11", "guest_moves_Å": 2.1, "film's_largest_move_Å": 1.9, "lesser_sites_passed": 1}, {"top_eV": 3.28, "neighbours_at_the_top_Å": "O 1.92, O 1.93, O 2.02, O 2.37, La 3.26", "next_site_eV": 2.41, "neighbours_there_Å": "O 1.99, O 2.03, O 2.10, O 2.15, La 3.34, La 3.35", "guest_moves_Å": 2.2, "film's_largest_move_Å": 2.8, "lesser_sites_passed": 3}, {"top_eV": 3.58, "neighbours_at_the_top_Å": "O 1.93, O 1.96, O 1.98, La 3.05, La 3.40", "next_site_eV": 2.45, "neighbours_there_Å": "O 2.00, O 2.05, O 2.10, O 2.16, La 3.02", "guest_moves_Å": 2.2, "film's_largest_move_Å": 2.3, "lesser_sites_passed": 3}, {"top_eV": 4.32, "neighbours_at_the_top_Å": "O 1.98, O 2.01, O 2.14", "next_site_eV": 2.09, "neighbours_there_Å": "O 1.95, O 1.98, O 2.00", "guest_moves_Å": 3.7, "film's_largest_move_Å": 1.0, "lesser_sites_passed": 2}, {"top_eV": 4.14, "top_is": "the highest point of a pull or a band, as no saddle converged", "neighbours_at_the_top_Å": "O 2.14, O 2.18, O 2.32, O 2.50", "next_site_eV": 2.28, "neighbours_there_Å": "O 1.94, O 2.18, O 2.26, O 2.33, O 2.51", "guest_moves_Å": 3.1, "film's_largest_move_Å": 2.4, "lesser_sites_passed": 4}, {"top_eV": 4.32, "neighbours_at_the_top_Å": "O 2.10, O 2.11, O 2.21, O 2.50", "next_site_eV": 3.78, "neighbours_there_Å": "O 2.01, O 2.03, O 2.09", "guest_moves_Å": 1.7, "film's_largest_move_Å": 0.7}], "film's_bonds_changed_at_the_end": {"broken": {"La–O": 20}, "made": {"Al–O": 1, "La–O": 18}}, "lasting_change_in_the_film_eV": -0.05}}, "cell 2": {"search": "7 paths that a learned potential proposed, 149 pulls and 6 bands met 134 sites and 30 converged saddles, in 10,028 force calls, of which the last 4,793 gained little or nothing.", "barrier_eV": {"r²SCAN": 4.06, "r²SCAN+rVV10": 4.08, "PBEsol": 3.54, "HSE06": 4.03, "DD-PBE0": 4.11}, "r²SCAN": {"lowest_site": {"film's_bonds_changed": {"broken": {"La–O": 9}, "made": {"La–O": 8}}, "neighbours_Å": "O 1.97, O 2.03, O 2.04, O 2.27", "guest's_Bader_charge_e": 1.88, "cell's_moment_μB": 0, "film's_strain_energy_eV": 6.81, "atoms_within_3.6_Å_of_the_guest_xyz": "O -0.22 0.68 -1.83; O -0.12 1.52 1.35; O 1.90 0.72 -0.24; O -2.17 0.68 0.08; O 1.69 -1.27 1.80; Al -1.82 1.16 1.75; Al 2.82 -0.51 0.66; O 0.16 -2.07 -2.40; Al -0.19 -0.52 -3.17; O -2.25 -0.29 2.65; La 0.66 -3.38 0.63"}, "highest_top": {"distance_from_the_lowest_site_Å": 6.9, "film's_bonds_changed_since_then": {"broken": {"La–O": 16}, "made": {"La–O": 11}}, "neighbours_Å": "O 1.95, O 2.01, O 2.11, La 3.53", "guest's_Bader_charge_e": 1.81, "cell's_moment_μB": 0, "highest_filled_level": {"over_the_film's_valence_edge_eV": -0.37, "share_on_the_guest": 0.2}, "lowest_empty_level": {"over_the_film's_valence_edge_eV": 1.42, "share_on_the_guest": 0.44}, "film's_strain_energy_eV": 6.81, "atoms_within_3.6_Å_of_the_guest_xyz": "O -0.87 0.10 -1.74; O -0.27 -1.99 0.07; O 0.73 1.97 -0.18; O 2.68 -1.42 0.30; O -1.89 0.29 2.45; O 1.45 0.17 2.77; La 0.10 -1.79 2.58; La 2.90 0.99 0.78; O 2.65 0.83 -1.80; Al -0.09 3.09 -1.21; O -3.30 -0.34 0.26; La -2.10 -2.12 -1.51; Al -2.07 1.29 -2.39; O 1.57 -1.61 -2.58; O -1.84 2.64 -1.26; La -2.62 2.16 0.97"}, "hops": [{"top_eV": 4.04, "neighbours_at_the_top_Å": "O 1.96, O 2.02, O 2.03, O 2.52, La 2.94", "next_site_eV": 1.81, "neighbours_there_Å": "O 1.94, O 1.97, O 2.18, O 2.32", "guest_moves_Å": 4.0, "film's_largest_move_Å": 2.6, "lesser_sites_passed": 4}, {"top_eV": 3.64, "neighbours_at_the_top_Å": "O 1.89, O 1.96, O 2.59, La 3.25", "next_site_eV": 2.19, "neighbours_there_Å": "O 1.90, O 1.99, O 2.11, O 2.27, La 3.12", "guest_moves_Å": 3.2, "film's_largest_move_Å": 2.1, "lesser_sites_passed": 2}, {"top_eV": 3.1, "neighbours_at_the_top_Å": "O 1.90, O 1.98, O 2.23, O 2.29, La 2.88, La 3.39", "next_site_eV": 2.5, "neighbours_there_Å": "O 1.91, O 1.94, O 1.96, La 3.08", "guest_moves_Å": 2.5, "film's_largest_move_Å": 2.4, "lesser_sites_passed": 6}, {"top_eV": 3.63, "neighbours_at_the_top_Å": "O 1.91, O 1.94, O 2.13, La 3.27, La 3.39", "next_site_eV": 1.66, "neighbours_there_Å": "O 1.96, O 2.00, O 2.08, O 2.25, O 2.49, La 3.01", "guest_moves_Å": 2.5, "film's_largest_move_Å": 1.6, "lesser_sites_passed": 1}, {"top_eV": 4.06, "neighbours_at_the_top_Å": "O 1.95, O 2.01, O 2.11, La 3.53", "next_site_eV": 1.94, "neighbours_there_Å": "O 1.96, O 2.05, O 2.06, O 2.51, O 2.61", "guest_moves_Å": 2.7, "film's_largest_move_Å": 2.2}, {"top_eV": 3.79, "neighbours_at_the_top_Å": "O 2.01, O 2.03, O 2.10, O 2.59, La 2.93, La 3.42", "next_site_eV": 1.62, "neighbours_there_Å": "O 1.96, O 2.01, O 2.13, La 3.30", "guest_moves_Å": 3.8, "film's_largest_move_Å": 2.1, "lesser_sites_passed": 5}], "film's_bonds_changed_at_the_end": {"broken": {"La–O": 7}, "made": {"Al–O": 1, "La–O": 7}}, "lasting_change_in_the_film_eV": 0.0}}}, "run_times": ["further relaxations at one charge, in r²SCAN at the searches' cutoff, in our DFT code, 2 runs (106 atoms): 75 to 93 s each on one H100.", "a stretch of the search for hops, in r²SCAN at the searches' cutoff, in our DFT code, 5 runs (106 atoms): 420 to 747 s each on one H100.", "searches for saddles and their ends with a learned potential, and not DFT, 4 runs (106 atoms): 536 to 710 s each on one shared H100.", "saddles from proposed paths, in r²SCAN at the searches' cutoff, in our DFT code, 2 runs (106 atoms): 207 to 231 s each on one H100.", "bands that could complete a lower chain, in r²SCAN at the searches' cutoff, in our DFT code (106 atoms): 32 s on one H100.", "single points in r²SCAN, with the search for lower states, in our DFT code, 8 runs (105 to 106 atoms): 115 to 575 s each on 8 vCPUs (AMD EPYC 9755).", "single points in r²SCAN, then r²SCAN+rVV10, then PBEsol, with the search for lower states, in our DFT code, 6 runs (106 atoms): 114 to 302 s each on 8 vCPUs (AMD EPYC 9755).", "single points in HSE06, then DD-PBE0, with the search for lower states, in our DFT code, 6 runs (106 atoms): 15 to 30 s each on one H100.", "relaxations of the film with the guest taken out, in r²SCAN at the searches' cutoff, in our DFT code, 2 runs (105 atoms): 655 to 859 s each on 4 vCPUs (AMD EPYC 9755)."]}